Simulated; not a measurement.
{"formula": "Mg3Ta2O8", "space_group": "Cmce", "property": "electric field gradients and quadrupole couplings", "method": {"name": "r²SCAN", "program": "dft", "known_error": "In our tests on 74 crystals, 83 quadrupole couplings of various elements lay typically 10% from the measured ones, and within 25% four times in five, though small ones can be far off."}, "notes": ["The gradients are for atoms at rest. Vzz is the tensor's principal value of largest size. A coupling is the size of eQVzz/h, for the isotope's tabulated quadrupole moment Q (Stone, IAEA, INDC(NDS)-0833, 2021). A site's number counts its element's sites in the structure's order.", "Spin–orbit coupling is left out, which can move the gradients at and beside Ta. In our tests it moved some heavy elements' by next to nothing, and Bi's in Bi₂Se₃ by over half.", "The remaining notes are on the crystal's structure and ground state.", "In a wide-gap oxide of Ti, V, Nb, Ta, Mo or W, the gap in r²SCAN is typically 0 to 15% below the measured edge of absorption, by our tests."], "caution": "Some of these results are doubtful; see the notes after them.", "values": {"sites": {"Mg1": {"Vzz_1e21_V_per_m2": 0.64, "asymmetry": 0.47, "Vzz_axis": "at 86° to its shortest bond (to O)", "isotope": "25Mg", "quadrupole_coupling_size_MHz": 3.08, "highest_NQR_line_MHz": 0.888}, "Mg2": {"Vzz_1e21_V_per_m2": -0.42, "asymmetry": 0.72, "Vzz_axis": "at 69° to its shortest bond (to O)", "isotope": "25Mg", "quadrupole_coupling_size_MHz": 2.0, "highest_NQR_line_MHz": 0.554}, "Ta": {"Vzz_1e21_V_per_m2": -9.72, "asymmetry": 0.12, "isotope": "181Ta", "quadrupole_coupling_size_MHz": 745, "highest_NQR_line_MHz": 159}, "O1": {"Vzz_1e21_V_per_m2": 2.21, "asymmetry": 0.56, "isotope": "17O", "quadrupole_coupling_size_MHz": 1.37, "highest_NQR_line_MHz": 0.388}, "O2": {"Vzz_1e21_V_per_m2": 1.56, "asymmetry": 0.94, "isotope": "17O", "quadrupole_coupling_size_MHz": 0.966, "highest_NQR_line_MHz": 0.258}, "O3": {"Vzz_1e21_V_per_m2": -1.88, "asymmetry": 0.75, "isotope": "17O", "quadrupole_coupling_size_MHz": 1.16, "highest_NQR_line_MHz": 0.321}}}, "structure": {"cell": {"a": 6.126, "b": 11.873, "c": 8.571}, "sites": [["Mg", "4a", 0, 0, 0], ["Mg", "8e", 0.25, 0.1309, 0.25], ["Ta", "8f", 0, 0.1246, 0.6175], ["O", "8f", 0, 0.0003, 0.2428], ["O", "8f", 0, 0.2431, 0.232], ["O", "16g", 0.2421, 0.116, 0.4913]], "relaxed_in": "r²SCAN", "starting_structure": "a guess, made by putting other elements into another crystal's structure, and relaxing or resizing it with learned potentials"}, "ground_state": {"method": "r²SCAN", "program": "dft", "energy_above_hull_meV_per_atom": 77, "magnetic_order": "none"}, "notes_on_the_results": {"notes": ["Where the asymmetry is near 1, Vzz's sign and axis say little.", "The remaining notes are on the crystal's structure and ground state.", "Another structure of this formula, one built by analogy with a form of Zn₃Ta₂O₈, in space group C2/c, lies 20 meV per atom below the crystal."]}, "run_times": {"this_property": ["r²SCAN single point with electric field gradients (26 atoms, 144 k-points): 11 s on 16 vCPUs (AMD EPYC)."]}}